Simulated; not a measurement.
{"material": "amorphous Hf₆₉Sr₂₀Zr₁₁ oxynitride with 17% N", "family": "amorphous high-κ oxides", "design": {"base": "Hf", "second": "Zr", "second_percent": 11, "third": "Sr", "third_percent": 20, "fourth": null, "fourth_percent": 0, "nitrogen": 17}, "nominal_atomic_percent": {"Hf": 25.95, "N": 10.61, "O": 51.79, "Sr": 7.52, "Zr": 4.14}, "method": "One cell of this glass, which learned potentials quenched from the melt and DFT then relaxed. One cell's values scatter about the glass's. Springs kept the hot anions from pairing. So fast a quench leaves more disorder than a real glass has, and the composition may really crystallise or unmix. VASP then calculated the cells in r²SCAN+rVV10 at one k-point, without spin. A cell counts as relaxed if no force is over 0.15 eV/Å. A learned potential proposes how the ions follow a strain or a field, and directions in which it slides are pinned. That can leave one cell's modulus a fifth too high. The moduli are Voigt's averages, an upper bound. Neighbours are counted within 1.32 times the cation's usual distance to its three nearest anions, and their means are over the cations. The mean bond length averages each kind of bond's median. The formation energy is from the elements' crystals and molecules, whose runs had their own cutoff and k-meshes, with no correction. The electrons' responses are plain r²SCAN's. The spectrum is of independent electrons on a finer mesh, with the empty bands raised by HSE06's shift. Tauc's line is fitted where α is 30,000 to 200,000 per cm, and no gap is given where it ends well below the cells' lowest transitions. The index is at 633 nm, from ε∞ in a finite field, with that spectrum's dispersion.", "check_against_measurements": {"summary": "Against measurements on dense films and bulk glasses of oxides and oxynitrides, this method's mean error, and its root-mean-square error in a change, were: density 1% low and 5% (45 cases); Young's modulus 18% low and 21% (29 cases); index 1% high and 3% (34 cases); dielectric constant κ 3% low and 37% (76 cases); Tauc gap 13% low and 23% (31 cases, and 1 with no value). Over amorphous materials of all sorts, they were 1% high and 2% for 50 bond lengths, and 1% high and 13% for 53 coordination numbers. No formation energy or thermal conductivity was compared.", "properties": {"density": {"bar": "met", "least_change_taken_as_resolved": "12%"}, "Young's modulus": {"bar": "missed, with an error in a change of 21% (23% among films), against a bar of 11% and 64% for predicting no change", "least_change_taken_as_resolved": "26%"}, "refractive index": {"bar": "missed, with an error in a change of 4.1% among films, against a bar of 3.5% and 19% for predicting no change", "least_change_taken_as_resolved": "7%"}, "dielectric constant κ": {"bar": "missed, with an error in a change of 37% (45% among films), against a bar of 15% and 90% for predicting no change", "least_change_taken_as_resolved": "57%"}, "Tauc gap": {"bar": "missed, with an error in a change of 23%, against a bar of 9% and 39% for predicting no change", "least_change_taken_as_resolved": "26%"}, "mean bond length": {"bar": "missed, with an error in a change of 2.7% among films, against a bar of 2% and 22% for predicting no change", "least_change_taken_as_resolved": "4%"}, "mean coordination number": {"bar": "missed, with an error in a change of 13% (15% among films), against a bar of 10% and 69% for predicting no change", "least_change_taken_as_resolved": "17%"}}}, "atoms_in_the_cell": {"Hf": 25, "N": 10, "O": 50, "Sr": 7, "Zr": 4}, "density_g_per_cm3": 7.925, "youngs_modulus_gpa": 102.027, "mean_coordination": 5.917, "mean_bond_length_angstrom": 2.213, "formation_energy_ev_per_atom": -3.295, "bulk_modulus_gpa": 94.632, "shear_modulus_gpa": 38.638, "failures": [], "structure_from_the_learned_potential": {"cubic_cell_side_angstrom": 11.041, "positions_angstrom": {"Hf": [[10.766, 7.933, 6.818], [5.475, 9.793, 8.746], [4.007, 7.44, 10.479], [7.593, 4.148, 1.476], [3.74, 3.753, 7.594], [1.998, 4.139, 2.144], [7.774, 8.027, 6.428], [5.018, 9.73, 4.77], [1.635, 9.155, 9.651], [0.6, 2.716, 7.993], [10.267, 6.413, 3.509], [3.518, 10.042, 1.889], [9.774, 9.629, 1.225], [1.546, 9.203, 4.247], [1.756, 5.629, 5.539], [6.904, 2.478, 9.247], [0.634, 1.118, 2.374], [4.097, 7.354, 6.968], [3.927, 6.896, 2.977], [5.961, 5.21, 5.539], [1.17, 5.629, 8.827], [9.174, 4.892, 7.482], [2.513, 11.026, 6.992], [0.659, 2.638, 5.11], [5.535, 1.281, 6.463]], "N": [[1.016, 1.254, 6.507], [7.395, 2.854, 3.112], [3.818, 6.188, 1.081], [4.659, 10.318, 6.755], [6.067, 6.857, 6.716], [2.287, 8.232, 2.591], [2.156, 3.861, 8.889], [9.03, 6.937, 7.681], [10.137, 7.731, 1.963], [1.756, 7.082, 10.177]], "O": [[6.542, 5.658, 0.645], [8.678, 9.456, 10.686], [2.125, 0.387, 1.4], [0.172, 10.394, 3.391], [5.802, 0.606, 4.627], [8.908, 7.172, 4.761], [10.177, 3.218, 6.527], [7.726, 4.185, 8.686], [0.562, 9.342, 0.245], [11.017, 1.466, 9.334], [0.141, 4.662, 4.411], [0.683, 5.59, 1.877], [3.707, 7.957, 5.089], [7.22, 9.281, 8.015], [3.717, 8.531, 8.607], [10.192, 1.968, 3.898], [4.992, 8.733, 2.798], [6.893, 9.112, 4.893], [9.133, 3.976, 0.374], [9.479, 9.372, 6.296], [3.137, 10.497, 4.017], [1.904, 2.496, 3.458], [10.564, 4.303, 9.016], [0.052, 8.888, 8.513], [1.956, 3.761, 6.258], [8.787, 5.126, 2.929], [5.76, 8.47, 10.303], [3.687, 1.759, 7.246], [6.312, 3.021, 0.285], [3.604, 3.456, 1.111], [3.914, 5.391, 6.273], [4.464, 5.848, 9.319], [10.105, 0.751, 1.145], [0.091, 5.74, 6.946], [8.207, 9.978, 2.403], [2.333, 10.925, 8.922], [7.191, 1.445, 7.485], [0.649, 7.353, 4.846], [5.649, 5.941, 3.739], [2.764, 5.318, 3.732], [5.304, 3.274, 5.951], [2.137, 6.736, 7.321], [1.521, 9.398, 6.274], [4.947, 3.26, 9.175], [3.281, 9.304, 0.043], [8.4, 1.515, 10.146], [0.695, 2.848, 1.148], [5.658, 0.514, 9.596], [7.909, 4.568, 5.775], [4.828, 0.422, 1.589]], "Sr": [[7.012, 0.211, 0.729], [7.318, 7.73, 2.851], [3.456, 1.444, 10.535], [7.813, 7.271, 9.897], [9.264, 10.67, 8.561], [8.741, 10.877, 4.479], [4.89, 2.266, 3.098]], "Zr": [[8.812, 3.554, 4.236], [10.134, 2.376, 10.894], [4.886, 4.601, 10.945], [1.071, 7.436, 1.137]]}}, "structure_relaxed_by_dft": {"cubic_cell_side_angstrom": 11.017, "positions_angstrom": {"Hf": [[10.737, 7.9, 6.811], [5.468, 9.734, 8.775], [3.991, 7.358, 10.495], [7.532, 4.191, 1.503], [3.737, 3.733, 7.551], [2.075, 4.222, 2.043], [7.755, 8.004, 6.426], [4.994, 9.667, 4.756], [1.637, 9.104, 9.616], [0.62, 2.664, 7.923], [10.252, 6.405, 3.51], [3.505, 10.018, 1.887], [9.79, 9.684, 1.254], [1.487, 9.218, 4.223], [1.754, 5.625, 5.538], [6.905, 2.464, 9.2], [0.629, 1.214, 2.294], [4.087, 7.343, 6.97], [3.907, 6.869, 2.991], [5.941, 5.183, 5.514], [1.167, 5.58, 8.826], [9.152, 4.859, 7.46], [2.514, 10.973, 6.945], [0.678, 2.659, 5.047], [5.527, 1.236, 6.477]], "N": [[1.016, 1.225, 6.418], [7.318, 2.889, 3.141], [3.631, 6.06, 1.112], [4.654, 10.22, 6.763], [6.048, 6.834, 6.684], [2.276, 8.227, 2.614], [2.164, 3.816, 8.878], [9.005, 6.902, 7.687], [10.121, 7.763, 1.98], [1.744, 7.038, 10.163]], "O": [[6.428, 5.663, 0.644], [8.653, 9.48, 10.708], [2.137, 0.399, 1.396], [0.163, 10.431, 3.311], [5.741, 0.579, 4.637], [8.895, 7.166, 4.781], [10.154, 3.187, 6.488], [7.712, 4.182, 8.677], [0.568, 9.328, 0.242], [0.002, 1.436, 9.281], [0.119, 4.679, 4.455], [0.643, 5.603, 1.926], [3.69, 7.905, 5.068], [7.207, 9.244, 8.024], [3.693, 8.472, 8.643], [10.192, 2.008, 3.819], [4.978, 8.694, 2.784], [6.885, 9.098, 4.884], [9.104, 4.039, 0.432], [9.467, 9.354, 6.297], [3.118, 10.474, 4.028], [1.927, 2.578, 3.39], [10.536, 4.212, 9.024], [0.032, 8.835, 8.515], [1.971, 3.74, 6.246], [8.735, 5.156, 2.942], [5.736, 8.412, 10.318], [3.671, 1.722, 7.222], [6.346, 3.014, 0.256], [3.646, 3.357, 1.06], [3.922, 5.38, 6.246], [4.422, 5.808, 9.28], [10.107, 0.83, 1.064], [0.092, 5.706, 6.968], [8.211, 10.027, 2.432], [2.333, 10.869, 8.873], [7.224, 1.428, 7.435], [0.649, 7.34, 4.85], [5.646, 5.933, 3.712], [2.751, 5.3, 3.734], [5.317, 3.248, 5.998], [2.15, 6.677, 7.334], [1.514, 9.343, 6.272], [4.951, 3.223, 9.131], [3.259, 9.226, 0.071], [8.423, 1.567, 10.098], [0.756, 2.92, 1.05], [5.669, 0.51, 9.553], [7.892, 4.576, 5.783], [4.838, 0.403, 1.582]], "Sr": [[7.048, 0.316, 0.77], [7.329, 7.769, 2.836], [3.419, 1.403, 10.482], [7.822, 7.276, 9.906], [9.252, 10.653, 8.575], [8.729, 10.895, 4.518], [4.783, 2.216, 3.117]], "Zr": [[8.788, 3.565, 4.238], [10.14, 2.504, 10.779], [4.862, 4.511, 10.88], [1.058, 7.43, 1.147]]}}, "run_times": ["melt and quench on the learned potential PET-MAD-S 1.6 (with VASP's single points, to correct its pressure), 6 runs (96 to 103 atoms): 7,170 to 8,631 s each on 4 vCPUs (AMD EPYC).", "r²SCAN+rVV10 relaxation in VASP, 6 runs (96 to 103 atoms): 389 to 808 s each on 16 vCPUs (AMD EPYC, Intel Xeon).", "r²SCAN response to a field in VASP, 4 runs (96 to 103 atoms): 1,351 to 2,582 s each on 16 vCPUs (AMD EPYC, Intel Xeon).", "r²SCAN+rVV10 force constants in VASP, 4 runs (96 to 103 atoms): 780 to 917 s each on 16 vCPUs (AMD EPYC).", "r²SCAN+rVV10 elastic constants in VASP, 6 runs (96 to 103 atoms): 851 to 1,833 s each on 16 vCPUs (AMD EPYC, Intel Xeon).", "HSE06 levels in VASP, 4 runs (96 to 103 atoms): 229 to 332 s each on 16 vCPUs (AMD EPYC, Intel Xeon).", "r²SCAN optical spectrum in VASP, 4 runs (96 to 103 atoms): 639 to 1,279 s each on 16 vCPUs (AMD EPYC, Intel Xeon)."]}